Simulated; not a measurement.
{"formula": "CeMo6S8", "space_group": "R-3", "property": "lattice thermal conductivity", "of": {"temperature_K": 600}, "method": {"name": "the phonons' Boltzmann equation with three-phonon, four-phonon and isotope scattering but none by electrons or spins, and wave-like tunnelling between branches, on forces from r²SCAN", "program": "The DFT code, phono3py 4.13 and FourPhonon 1.3, with our own scripts for the force constants", "known_error": "In our test on six metals, against the lattice's part in published calculations that have the electrons' scattering, three came within 15% and three were about 2 to 4 times too high, and four carbides and nitrides that we checked for their high values were 4 to 9 times too high."}, "notes": ["The crystal is taken as perfectly ordered, and any mixing of its elements on one kind of site, as in a solid solution, would usually lower the conductivity, and greatly if their masses differ widely.", "The conductivity is a mean over directions, for the perfect lattice as it is at 0 K, whether or not that survives to this temperature.", "The force constants were fitted to the forces in 48 randomly displaced supercells, without the long-range forces of Born charges, which need a gap.", "In r²SCAN the crystal has no gap, or one of under 0.1 eV. Heat that electrons carry, which is most of a good metal's, is left out, and so is their scattering of phonons. In our test, InAs, InSb and black phosphorus, whose calculated gaps are under 0.1 eV, came within 13% of their measured conductivities. Cu, TiC and θ-TaN came within 15% of the lattice's part in published calculations that have that scattering, but W was 4 times as high. Al was about 2 to 3.5 times as high as published even without it. TiN, HfN, TaC and NbC, which were checked for their high values, were 4 to 9 times as high as published lattice parts.", "The strongest bonds set the cubic forces' share, which says little of a loosely held atom.", "The carriers' medians are weighted by the heat that each mode carries, and that of the free path needn't be the product of the other two. These medians follow whichever modes still carry the heat, so more scattering can raise them.", "Branches are counted from the lowest at each wavevector.", "The phonons' mesh has 375 wavevectors, and a listed mode's share of the heat is that of all its equivalent wavevectors together. The modes nearest Γ also stand for the longer waves that the mesh misses, so their shares, and those of the lowest frequencies, depend on the mesh. The four-phonon rates are sampled at random, so the lifetime and share of a mode that is scattered mostly that way can be far off.", "Tunnelling between branches is in the conductivity, and is left out of the shares of the heat and of the medians.", "An element's sites are numbered in the order in which the structure lists them.", "The heat capacity and the diffusivity too are the vibrations' alone.", "The supercells' electrons are smeared by 0.2 eV, which weakens any anomaly that comes from the Fermi surface.", "Wavevectors q are in the reciprocal axes of the conventional cell.", "The remaining notes are on the crystal's structure and ground state.", "r²SCAN leaves the 4f electron of trivalent Ce at the Fermi level, which can make an insulator a metal. A partly filled 4f shell has several states in r²SCAN, and a calculation can end in one that is up to 0.1 eV per atom above the lowest.", "r²SCAN can give a metal moments that are too large, or that the real one lacks, and can choose the wrong order."], "caution": "Some of these results are doubtful; see the notes after them.", "values": {"conductivity_W_per_m_K": 1.7, "conductivity_by_axis_W_per_m_K": {"a": 1.5, "b": 1.5, "c": 2.1}, "isotopically_pure_conductivity_W_per_m_K": 1.7, "conductivity_in_100_nm_grains_W_per_m_K": 1.4, "conductivity_by_axis_within_one_100_nm_grain_W_per_m_K": {"a": 1.2, "b": 1.2, "c": 1.6}, "frequency_below_which_heat_is_carried_in_100_nm_grains_cm-1": {"50%": 64, "90%": 173}, "percent_of_heat_by_the_lowest_three_branches_in_100_nm_grains": 59, "lattice_thermal_diffusivity_mm2_per_s": 0.8, "isochoric_heat_capacity_MJ_per_m3_K": 2.16, "heat_carriers": {"median_free_path_nm": 17, "median_speed_km_per_s": 2.7, "median_lifetime_ps": 6.3, "percent_of_heat_capacity_that_carries_half_the_heat": 0.65}, "frequency_below_which_heat_is_carried_cm-1": {"50%": 48, "90%": 129}, "percent_of_heat_by_frequency_cm-1": {"0 to 40": 43, "40 to 60": 15, "60 to 80": 14, "80 to 100": 13, "100 to 120": 4, "120 to 140": 3, "140 to 160": 0, "160 to 180": 2, "180 to 200": 2, "over 200": 4}, "percent_of_heat_by_branch": {"1": 21, "2": 21, "3": 25, "4": 6, "5": 11, "6": 2, "7 to 45": 13}, "modes_that_carry_the_most_heat": [{"branch": 2, "at": "q = (1/5, 0, 0)", "equivalent_wavevectors": 6, "frequency_cm-1": 25, "speed_km_per_s": 3.2, "lifetime_ps": 21, "percent_of_heat": 6.5}, {"branch": 3, "at": "q = (1/5, 0, 0)", "equivalent_wavevectors": 6, "frequency_cm-1": 38, "speed_km_per_s": 4.4, "lifetime_ps": 10, "percent_of_heat": 6.3}, {"branch": 3, "at": "q = (0, 0, 1/5)", "equivalent_wavevectors": 2, "frequency_cm-1": 36, "speed_km_per_s": 5.9, "lifetime_ps": 24, "percent_of_heat": 5.7}, {"branch": 1, "at": "q = (1/5, 0, 0)", "equivalent_wavevectors": 6, "frequency_cm-1": 22, "speed_km_per_s": 2.8, "lifetime_ps": 18, "percent_of_heat": 4.3}, {"branch": 3, "at": "q = (0, 1/5, 1/5)", "equivalent_wavevectors": 6, "frequency_cm-1": 49, "speed_km_per_s": 4.9, "lifetime_ps": 6.7, "percent_of_heat": 3.9}, {"branch": 1, "at": "q = (0, 1/5, 1/5)", "equivalent_wavevectors": 6, "frequency_cm-1": 31, "speed_km_per_s": 3.1, "lifetime_ps": 14, "percent_of_heat": 3.5}, {"branch": 2, "at": "q = (1/5, 0, 1/5)", "equivalent_wavevectors": 6, "frequency_cm-1": 30, "speed_km_per_s": 3.0, "lifetime_ps": 14, "percent_of_heat": 3.0}, {"branch": 2, "at": "q = (0, 1/5, 1/5)", "equivalent_wavevectors": 6, "frequency_cm-1": 32, "speed_km_per_s": 2.8, "lifetime_ps": 12, "percent_of_heat": 2.4}], "heat_capacity_weighted_anharmonic_linewidth_percent_of_frequency": 2.5, "cubic_forces_at_classical_thermal_displacements_percent_of_harmonic": 20, "four_phonon_percent_of_heat_carrying_phonons_scattering": 15, "tunnelling_percent_of_conductivity": 10}, "structure": {"cell": {"a": 9.174, "c": 11.482}, "sites": [["Ce", "3a", 0, 0, 0], ["Mo", "18f", 0.0159, 0.1742, 0.4038], ["S", "6c", 0, 0, 0.2428], ["S", "18f", 0.002, 0.3765, 0.2507]], "relaxed_in": "r²SCAN", "starting_structure": "a calculated one from the Materials Project"}, "ground_state": {"method": "r²SCAN", "program": "dft", "energy_above_hull_meV_per_atom": 0, "magnetic_order": "antiferromagnetic", "kind_of_order_is_decided_in_this_method": false}, "notes_on_the_results": {"notes": ["Its phonons live so long that scattering by electrons, which is left out, may well dominate. So the conductivity may be several times too high, and fall too fast with temperature.", "The forces are those of the antiferromagnetic state that was calculated, at 0 K. Its spins then have less symmetry than the crystal, so the fit averages the force constants over their domains, and misses the harmonic forces by 2.0%. Heat that the spins carry is left out, and so is their scattering of phonons. That scattering would lower the lattice's part, above all where the spins are disordered.", "The conductivity would be 24% higher without four-phonon scattering, and unchanged in the relaxation-time approximation.", "Our own correction for the longest sound waves, which phono3py's mesh samples poorly, gives 14% of the conductivity.", "The grains' walls are taken to scatter every phonon. The conductivity in grains includes 0.17 W/(m K) of tunnelling, which was calculated again with the walls' scattering added to the modes' widths. The values by axis within one grain include tunnelling.", "Tunnelling isn't calculated again for the mean values without four-phonon scattering and with one isotope of each element, but is held at 0.18 W/(m K).", "By the fitted force constants, the lowest optical mode at Γ is 61 cm⁻¹, moving the atoms mostly perpendicular to c, with 85% of its kinetic energy on Ce and 11% on Mo; and the lowest mode of the waves that double the cell, at q = (1/2, 0, 1/2), is 52 cm⁻¹, moving the atoms mostly perpendicular to c, with 71% of its kinetic energy on Mo and 29% on S (20% on S2). A mode can be low because its atoms are heavy, so these shares needn't show which atom is held most loosely.", "The fitted force constants give no imaginary phonon.", "Its stability wasn't tested further by a spectrum from frozen waves.", "The remaining notes are on the crystal's structure and ground state.", "The magnetic order is undecided, since the lowest states are too close to rank with confidence.", "The ground state's Fermi level lies about 0.2 eV below a gap of about 0.4 eV, with 2 holes between them for every 30 atoms."]}, "run_times": {"this_property": ["Drawing of randomly displaced supercells: 3 s on 4 vCPUs (Intel Xeon).", "r²SCAN single point, 45 runs (spin-polarised): from 4.5 min (90 atoms, 12 k-points) to 25 min (150 atoms, 18 k-points) on 16 vCPUs, summing to 9.0 h.", "r²SCAN single point, 5 runs (150 atoms, spin-polarised): from 7.9 min (12 k-points) to 38 min (18 k-points) on 32 vCPUs (AMD EPYC), summing to 99 min.", "r²SCAN single point, with its SCF unconverged, 4 runs (90 atoms, 36 k-points, spin-polarised): 4.2 to 6.9 h each on 16 vCPUs (AMD EPYC), summing to 22 h.", "r²SCAN single point, out of memory, 2 runs (90 atoms, 36 k-points, spin-polarised): 2 s each on 32 vCPUs (AMD EPYC).", "phono3py and FourPhonon, phonon Boltzmann transport with three-phonon scattering and randomly sampled four-phonon processes, after a fit of force constants to given forces (15 atoms, 375 three-phonon q-points): 3.7 min on 16 vCPUs (AMD EPYC).", "Together these used 554 vCPU-hours."]}}